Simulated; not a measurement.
{"formula": "C12H9BrClN3O4", "space_group": "P-1", "property": "refractive index and optical absorption", "method": {"name": "r²SCAN+rVV10 by independent particles, moved to HSE06's gap, without excitons, local fields, phonons or spin–orbit coupling", "program": "dft", "known_error": "In our tests on three crystals of molecules or rare-gas atoms the refractive index was 6 to 9% too high, partly because their relaxed cells are denser than the measured ones."}, "notes": ["Local fields, which are strong in a molecule or a molecular ion, would lower the index most along its bonds, and can halve the birefringence, though they hardly changed a carbonate's.", "The onsets rest on HSE06's gap, which is too narrow in such crystals, and leave out excitons, which lower a real edge and so take back much of that error, or reverse it. In our two tests, that gap lay 0.3 and 0.4 eV above the measured edge of absorption.", "Coordinates of k are in the reciprocal axes of the conventional cell.", "The remaining notes are on the crystal's structure and ground state.", "In a crystal of molecules, the gap in r²SCAN+rVV10 was typically 35 to 45% narrower than by G₀W₀ in our tests."], "values": {"refractive_index_at_long_wavelengths": 1.83, "electronic_permittivity": 3.34, "refractive_index_at_589_nm": 1.9, "refractive_index_at_589_nm_by_polarisation": {"at 36° from b": 1.69, "at 39° from c": 1.93, "at 41° from a": 2.07}, "birefringence_at_long_wavelengths": 0.306, "birefringence_at_589_nm": 0.374, "abbe_number": 13, "onset_of_direct_absorption_at_1_per_μm_eV": 2.94, "onset_above_band_gap_eV": 0.02, "onset_of_direct_absorption_at_10_per_μm_eV": 3.4, "direct_absorption_at_589_nm_per_μm": 0, "efficiency_of_an_ideal_solar_cell_0.5_μm_thick_by_direct_absorption_percent": 3.0}, "structure": {"cell": {"a": 6.141, "b": 10.003, "c": 11.375, "alpha": 98.09, "beta": 105, "gamma": 94.47}, "sites": [["C", "2i", 0.037, 0.3686, 0.3419], ["C", "2i", 0.0588, 0.1012, 0.8411], ["C", "2i", 0.1061, 0.23, 0.9118], ["C", "2i", 0.1406, 0.7022, 0.6245], ["C", "2i", 0.1739, 0.0601, 0.7549], ["C", "2i", 0.213, 0.6505, 0.8605], ["C", "2i", 0.2724, 0.3204, 0.8937], ["C", "2i", 0.3376, 0.1528, 0.738], ["C", "2i", 0.3464, 0.7462, 0.7084], ["C", "2i", 0.3828, 0.7226, 0.8302], ["C", "2i", 0.387, 0.2851, 0.8048], ["C", "2i", 0.4559, 0.6071, 0.2232], ["H", "2i", 0.0156, 0.2575, 0.9796], ["H", "2i", 0.1112, 0.4523, 0.197], ["H", "2i", 0.1335, 0.9589, 0.7015], ["H", "2i", 0.2273, 0.6258, 0.9519], ["H", "2i", 0.2837, 0.3928, 0.5052], ["H", "2i", 0.3139, 0.4203, 0.9503], ["H", "2i", 0.3556, 0.4675, 0.3854], ["H", "2i", 0.4798, 0.8011, 0.6816], ["H", "2i", 0.4586, 0.2386, 0.102], ["O", "2i", 0.1387, 0.1131, 0.1973], ["O", "2i", 0.2306, 0.956, 0.0736], ["O", "2i", 0.2828, 0.5529, 0.1387], ["O", "2i", 0.4819, 0.4221, 0.6706], ["N", "2i", 0.0127, 0.6045, 0.7754], ["N", "2i", 0.1157, 0.9958, 0.1421], ["N", "2i", 0.2437, 0.4079, 0.4158], ["Br", "2i", 0.0805, 0.7415, 0.4633], ["Cl", "2i", 0.4814, 0.1007, 0.6308]], "relaxed_in": "r²SCAN+rVV10", "starting_structure": "a measured one from the Crystallography Open Database"}, "ground_state": {"method": "r²SCAN+rVV10", "program": "dft", "energy_above_hull_meV_per_atom": 363, "magnetic_order": "none"}, "notes_on_the_results": {"notes": ["Every transition is moved up by 0.80 eV, which makes the least direct gap 2.92 eV, as in HSE06. That is also its band gap, to within 0.02 eV.", "The transition across r²SCAN+rVV10's least direct gap, at a point near k = (0.43, 0.26, −0.56), is forbidden or nearly so: its Kane energy 2|p|²/m is under 0.01 eV. The first transition at that point whose mean Kane energy is 1 eV or more lies 2.38 eV higher.", "Some polarisation reaches 1 per μm at 2.92 eV, and at 3.75 eV all of them do, a spread of 0.83 eV. The first polarisation lies at 28° from c and the last at 41° from c, 36° apart. In between, the strongest absorption falls back to 0.00 per μm, at 3.30 eV.", "Up to 10 eV, the mean ε₂, smoothed by 0.1 eV, has 7 peaks, of which the lowest in energy and the most prominent are 1.9 at 3.5 eV, 2.4 at 4.2 eV, 4.5 at 5.5 eV and 2.6 at 6.9 eV.", "Sunlight (AM1.5G) offers 2.4 mA/cm² above the band gap of 2.91 eV, of which a film 500 nm thick on a mirror, with no reflection at its front, absorbs 1.2. With only the radiative loss of a perfect absorber with that gap, a film's efficiency would be 3.0%.", "The remaining notes are on the crystal's structure and ground state.", "Its volume ends 6% smaller than in the measured structure from which it began. The calculation leaves out thermal and zero-point expansion."]}, "run_times": {"this_property": ["HSE06 single point with band energies (60 atoms, 16 k-points, bands at 6 k-points): 46 s on 32 vCPUs (Intel Xeon).", "r²SCAN+rVV10 single point with independent-particle optics (60 atoms, 32 k-points, 264 bands, k·p interpolation between the k-points): 83 s on 16 vCPUs (Intel Xeon).", "r²SCAN+rVV10 single point with independent-particle optics (60 atoms, 32 k-points, 1 k-point for the optics, 80 empty bands): 53 s on 16 vCPUs (Intel Xeon).", "Together these used 61 vCPU-minutes."]}}